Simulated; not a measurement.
{"formula": "Rh4Zn3Si", "space_group": "R-3m", "property": "orbital make-up of the electronic states", "method": {"name": "r²SCAN, with Löwdin's projections of the states", "program": "our DFT code", "known_error": "In our tests on 61 crystals, our DFT code and VASP agreed within 0.05 eV on a centre and 1 point on a share nine times in ten, but another choice of orbitals often changes a share by 10 to 60% of itself, and typically moves a centre by 0.1 eV, or by 0.3 for an early metal's d and 0.7 for a metal's p."}, "notes": ["Our DFT code projects the states on free atoms' orbitals, made orthogonal by Löwdin's method, and our own script averages over energy, so counts and shares are approximate.", "A shell's centre is the mean energy of the middle 80% of its filled states, over all its element's atoms, and its marks are the means around their 10% and 90% points. Its count includes its share of the bonds, so a formally empty shell has one too.", "In our tests against measurement (in arXiv:1505.05245 and arXiv:2007.11150), r²SCAN put the d states of Zn and Cd 1.6 to 3.2 eV too high.", "Energies are from the Fermi level, and states are counted down to −12 eV, or −17 for Zn 3d and Si 3p. A shell may have gaps between its marks, so its centre is a mean and needn't be a level. Weight in a distant band can pull a mark far out, and the centre too.", "Densities of states are of both spins, and are converged to about 5%, except beside narrow peaks and in dips. Those at the Fermi level are averaged over about 0.1 eV, so beside a steep edge they take in its tail.", "The rest of the states lies in shells that aren't named, such as most elements' outer s, or in no orbital, as between the atoms. Most metals' empty p shells aren't projected on, so their neighbours' counts and shares take in part of that weight."], "caution": "The crystal's structure or ground state is in some doubt; see the notes after the results.", "values": {"filled_shells": {"Rh 4d": {"electrons_per_atom": 8.6, "centre_eV": -2.53, "lower_mark_eV": -5.5, "upper_mark_eV": -0.9}, "Zn 3d": {"electrons_per_atom": 10.0, "centre_eV": -7.1, "lower_mark_eV": -7.5, "upper_mark_eV": -6.0}, "Si 3p": {"electrons_per_atom": 2.8, "centre_eV": -4.6, "lower_mark_eV": -7.2, "upper_mark_eV": -1.6}}, "states_at_the_fermi_level_per_eV_per_atom": 0.28, "mean_states_per_eV_per_atom_in_ranges_from_the_fermi_level": {"−1.5 to 0 eV": 0.93, "−0.3 to 0 eV": 0.32, "0 to 0.3 eV": 0.25, "0 to 1.5 eV": 0.28}, "shares_at_the_fermi_level_percent": {"Rh 4d": 74, "Si 3p": 6, "Zn 3d": 2, "the rest": 18}, "states_at_the_fermi_level_per_eV_per_atom_of_its_element": {"Rh 4d": 0.41, "Zn 3d": 0.013, "Si 3p": 0.14}}, "structure": {"cell": {"a": 4.196, "c": 20.484}, "sites": [["Rh", "6c", 0, 0, 0.1293], ["Rh", "6c", 0, 0, 0.3806], ["Zn", "3a", 0, 0, 0], ["Zn", "6c", 0, 0, 0.2544], ["Si", "3b", 0, 0, 0.5]], "relaxed_in": "r²SCAN", "starting_structure": "a guess, made by putting other elements into another crystal's structure, and relaxing or resizing it with learned potentials"}, "ground_state": {"method": "r²SCAN", "program": "our DFT code", "energy_above_hull_meV_per_atom": 0, "magnetic_order": "none"}, "notes_on_the_results": {"notes": ["Within 1.5 eV of the Fermi level the density of states, per eV and atom and averaged over about 0.1 eV, is highest (1.62) at −1.35 eV. It stays above half of that from −2.78 to −0.68 eV, which reaches beyond those 1.5 eV. Within 1.5 eV of the Fermi level it is lowest (0.14) at +0.55 eV.", "The remaining notes are on the crystal's structure and ground state.", "Learned potentials relaxed some other structures of this formula and put them higher, and DFT didn't calculate them, so one may still be lower."]}, "run_times": {"this_property": ["Our DFT code, r²SCAN single point with density of states (8 atoms, 10×10×10 k-mesh, 18×18×18 k-mesh for the density of states): 21 s on 16 vCPUs (AMD EPYC)."]}}